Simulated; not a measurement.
{"molecule": "Ir(O2CH)3", "what": "How tris(formato)iridium ionises, takes up an electron and breaks into ions, in the gas", "formula": "C3H3IrO6", "ligands": {"O2CH": "formato"}, "about": "Each species is calculated as one molecule in vacuum, in its lowest form found. Molecules are chosen to fill series, and some have never been made.", "series": ["The ions of M(O2CH)3, in the gas", "The ions of IrX3, in the gas", "The ions of Ir(O2CH)ₙ, in the gas", "Ions by the loss of O2CH from M(O2CH)3, in the gas", "Ions by the loss of X from IrX3, in the gas", "Ions by the loss of O2CH from Ir(O2CH)ₙ, in the gas"], "method": {"program": "PySCF 2.15.1, with density fitting. Our own code converges most of its orbitals, by direct minimisation, moves the atoms, and does some of its sums in a faster order.", "structures": "Relaxed in ωB97X-D3(BJ) and def2-TZVP (def2-SVP on C and H past 12 atoms), with core potentials beyond Kr, and with diffuse s and p functions for an anion. Differences of its forces gave the harmonic vibrations. Hirshfeld's charges and spins rest on spherical, spin-restricted Hartree–Fock atoms in their ground configurations, with fractional fillings.", "search": "A neutral's shapes, conformers and spins were searched with the learned potential OrbMol-v2, and then with DFT. Each ion was relaxed in its likely spins, first in def2-SVP, from the neutral's structure, from forms that the potential proposed and, with up to 8 atoms, from stretched and bent ones. It's the lowest form that any start reached, even if its bonds changed. Other isomers weren't searched for, and may lie lower.", "energies": "Differences of single points on those structures, with all electrons and scalar relativity (X2C), in x2c-TZVPPall with diffuse s, p and d functions (on H, x2c-TZVPall with a diffuse s). Each electronic state is the lowest found in ωB97X-D3(BJ), and the other methods start from it. Open shells are unrestricted, and so is a singlet where that was found to lower it. The main method is ωB97M-V, whose VV10 term is added after convergence, and B2GP-PLYP is a double hybrid. Each species has the spin that is lowest in ωB97M-V, unless all three other functionals put another lower. PBE0, and r²SCAN more so, tend to spread a hole or an extra electron too widely, which makes such ions too stable. An anion counts only if it holds its electron, in ωB97M-V and at its own structure, since the energy of one that doesn't depends on the basis.", "shared_terms": "Every method's value includes the same spin–orbit shift, from two-component X2C with Boettger's screening, in a split-valence basis, with 30% exact and 70% non-collinear Slater exchange, whose spin part is scaled where a transition metal's spin would otherwise change. In tests that scaling itself lowered a state by up to 0.14 eV (2% of an ionisation energy), and which states had it isn't recorded. The shift can also miss much of a degenerate level's lowering, which matters most in small radicals of heavy metals. Adiabatic values and thresholds are for 0 K, with the same unscaled zero-point energies. Vertical ones have none. An affinity is positive where the anion lies below the neutral.", "neutrals_whose_search_was_refined_in_PBE0-D3(BJ)_in_dft": ["O2CH"]}, "checks_against_measurements": ["On 24 measured vertical ionisation energies of transition metals' compounds (d⁰ and d¹⁰ halides and oxides, metallocenes and two carbonyls), ωB97M-V is off by a mean of 0.22 eV (2.3%), which passes the limit of 5% that was set beforehand, as do its trends. It had no case like this one, so this counts as unchecked.", "On 23 measured adiabatic ionisation energies of transition metals' compounds (small oxides, carbonyls, Cp compounds and three monofluorides), ωB97M-V is off by a mean of 0.22 eV (2.9%), which passes the limit of 5% that was set beforehand, as do its trends. It had no case like this one, so this counts as unchecked.", "On 36 measured adiabatic electron affinities of transition metals' compounds (mostly oxides and carbonyls, with only two halides), ωB97M-V is off by a mean of 0.20 eV (9.8%), which passes the limit of 12% that was set beforehand, as do its trends. It had no case like this one, so this counts as unchecked.", "On 14 measured vertical detachment energies (two thirds of them of metal halides' closed-shell anions), ωB97M-V is off by a mean of 0.13 eV (2.7%), but that is too few to judge. It gave no value for 1 more. Its mean signed error is -2.0%, and its largest is 0.22 eV. Its differences between related molecules are 17% off, and 5 of the 5 that are clearly not zero have the right sign. The other methods' mean errors are PBE0-D3(BJ) 11.1% on 14, r²SCAN-D4 15.0% on 14, B2GP-PLYP-D3(BJ) 5.4% on 14, CCSD(T) 1.2% on 14.", "On 16 measured thresholds of dissociative ionisation (of halomethanes, three hydrides and three carbonyls), ωB97M-V is off by a mean of 0.25 eV (2.1%), which passes the limit of 3% that was set beforehand, as do its trends. It had no case like this one, so this counts as unchecked.", "Vertical affinities and the other thresholds have no check of their own."], "check_of_the_search": "120 of these molecules, of up to 25 atoms, were drawn at random and calculated again from other starts, with twice the search. Of 63 main-group ones, 59 kept their ionisation energies and adiabatic affinity within 0.05 eV (about 0.5% of an ionisation energy), and in 1 a value changed by over 0.2 eV or only one search found the ion. Of 57 with a transition metal, 54 kept their ionisation energies and adiabatic affinity within 0.05 eV (about 0.5% of an ionisation energy), and in none a value changed by over 0.2 eV or only one search found the ion.", "check_in_a_second_code": "Psi4 1.11 repeated ωB97M-V's single points for 56 small molecules drawn at random, from its own first guess and with no search for the electronic state. Of 99 adiabatic ionisation energies and affinities, 88 agree within 0.02 eV (about 0.2% of an ionisation energy, or 1% of an affinity), and 9 differ by over 0.1 eV. In 8 of those Psi4's total energies are the higher, as they would be if it stopped in a higher state. The median difference is 0.3 meV. ", "doubts": ["Some of these results are doubtful; see the notes after them."], "ionisation": {"vertical_ionisation_energy": {"eV": {"ωB97M-V": 8.99, "PBE0-D3(BJ)": 8.74, "r²SCAN-D4": 8.48, "B2GP-PLYP-D3(BJ)": 8.83}, "agreement": "They agree on its sign, and span 0.51 eV (6% of ωB97M-V's).", "of_which_eV": {"spin–orbit": -0.14}}, "adiabatic_ionisation_energy": {"eV": {"ωB97M-V": 8.84, "PBE0-D3(BJ)": 8.59, "r²SCAN-D4": 8.39, "B2GP-PLYP-D3(BJ)": 8.71}, "agreement": "They agree on its sign, and span 0.45 eV (5% of ωB97M-V's).", "of_which_eV": {"zero-point": 0.0, "spin–orbit": -0.1}}, "the_ion's_relaxation_from_the_neutral's_structure_in_ωB97M-V_eV": -0.19, "the_orbital_that_is_emptied_in_ωB97M-V": {"percent_on": {"Ir 5d": 80, "O 2p": 15}, "rms_radius_Å": 1.3, "without_that_electron_it_is_a": "doublet"}}, "attachment": {"adiabatic_electron_affinity": {"eV": {"ωB97M-V": 1.89, "PBE0-D3(BJ)": 1.81, "r²SCAN-D4": 1.72, "B2GP-PLYP-D3(BJ)": 1.87}, "agreement": "They agree on its sign, and span 0.17 eV (9% of ωB97M-V's).", "of_which_eV": {"zero-point": 0.1, "spin–orbit": 0.1}}, "anion's_vertical_detachment_energy": {"eV": {"ωB97M-V": 3.53, "PBE0-D3(BJ)": 3.33, "r²SCAN-D4": 3.13, "B2GP-PLYP-D3(BJ)": 3.5}, "agreement": "They agree on its sign, and span 0.40 eV (11% of ωB97M-V's).", "of_which_eV": {"spin–orbit": -0.15}}, "the_extra_electron's_orbital_in_the_relaxed_anion_in_ωB97M-V": {"percent_on": {"Ir 5d": 81, "O 2p": 14}, "rms_radius_Å": 1.4, "without_that_electron_it_is_a": "triplet"}, "notes": ["At the neutral's structure, Ir(O2CH)3⁻ isn't bound in these calculations, so no vertical affinity is given."]}, "breaking": {"a_threshold_is": "The least energy that an electron has to bring, for two parts at rest in their lowest forms. An ion can appear later than that, since no barrier or rate of breaking is calculated, and attachment happens only at the molecule's resonances, which aren't calculated either. A negative threshold means that the step gives out energy. To break a bond into neutrals or an ion pair, an electron usually has to excite the molecule first, which can take several eV more than the energy given. Only the breaks that are listed were calculated, and another, such as one within a ligand or the loss of H2 or HX, may need less.", "breaks": [{"parts": [{"species": "Ir(O2CH)2", "name": "bis(formato)iridium", "spins": {"Ir(O2CH)2": "doublet", "Ir(O2CH)2⁺": "triplet", "Ir(O2CH)2⁻": "singlet"}, "in_ωB97M-V_eV": {"adiabatic ionisation energy": 8.72, "adiabatic electron affinity": 1.46}}, {"species": "O2CH", "name": "the neutral radical of the formato ligand", "spins": {"O2CH": "doublet", "O2CH⁺": "singlet", "O2CH⁻": "singlet"}, "in_ωB97M-V_eV": {"adiabatic ionisation energy, to O2CH⁺ (rearranged)": 7.45, "adiabatic electron affinity": 3.5}, "notes": ["O2CH⁺ has 1 stretched or broken C–H bond (1.91 Å) and 1 new O–H contact at a bonding distance (0.99 Å).", "In the search's def2-SVP, the lowest form with the neutral's bonds is a triplet 4.2 eV higher, which may not be a minimum."]}], "thresholds": [{"bond dissociation energy at 0 K": "Ir(O2CH)3 → Ir(O2CH)2 + O2CH", "eV": {"ωB97M-V": 3.42, "PBE0-D3(BJ)": 3.27, "r²SCAN-D4": 3.29, "B2GP-PLYP-D3(BJ)": 3.5}, "agreement": "They agree on its sign, and span 0.23 eV (7% of ωB97M-V's).", "of_which_eV": {"zero-point": -0.22, "spin–orbit": -0.09}}, {"dissociative ionisation": "e⁻ + Ir(O2CH)3 → Ir(O2CH)2⁺ + O2CH + 2 e⁻", "eV": {"ωB97M-V": 12.14, "PBE0-D3(BJ)": 11.82, "r²SCAN-D4": 11.78, "B2GP-PLYP-D3(BJ)": 12.25}, "agreement": "They agree on its sign, and span 0.47 eV (4% of ωB97M-V's).", "of_which_eV": {"zero-point": -0.21, "spin–orbit": -0.2}, "dissociation_energy_of_Ir(O2CH)3⁺_into_these_in_ωB97M-V_eV": 3.3}, {"dissociative ionisation": "e⁻ + Ir(O2CH)3 → Ir(O2CH)2 + O2CH⁺ (rearranged) + 2 e⁻", "eV": {"ωB97M-V": 10.86, "PBE0-D3(BJ)": 10.92, "r²SCAN-D4": 11.1, "B2GP-PLYP-D3(BJ)": 10.86}, "agreement": "They agree on its sign, and span 0.24 eV (2% of ωB97M-V's).", "of_which_eV": {"zero-point": -0.12, "spin–orbit": -0.09}, "dissociation_energy_of_Ir(O2CH)3⁺_into_these_in_ωB97M-V_eV": 2.03}, {"dissociative attachment": "e⁻ + Ir(O2CH)3 → Ir(O2CH)2⁻ + O2CH", "eV": {"ωB97M-V": 1.96, "PBE0-D3(BJ)": 1.84, "r²SCAN-D4": 1.87, "B2GP-PLYP-D3(BJ)": 1.91}, "agreement": "They agree on its sign, and span 0.12 eV (6% of ωB97M-V's).", "of_which_eV": {"zero-point": -0.26, "spin–orbit": 0.09}, "dissociation_energy_of_Ir(O2CH)3⁻_into_these_in_ωB97M-V_eV": 3.84}, {"dissociative attachment": "e⁻ + Ir(O2CH)3 → Ir(O2CH)2 + O2CH⁻", "eV": {"ωB97M-V": -0.08, "PBE0-D3(BJ)": -0.07, "r²SCAN-D4": 0.09, "B2GP-PLYP-D3(BJ)": -0.11}, "agreement": "They disagree on its sign, and span 0.20 eV (250% of ωB97M-V's).", "of_which_eV": {"zero-point": -0.16, "spin–orbit": -0.09}, "dissociation_energy_of_Ir(O2CH)3⁻_into_these_in_ωB97M-V_eV": 1.81}, {"ion pair": "e⁻ + Ir(O2CH)3 → Ir(O2CH)2⁺ + O2CH⁻ + e⁻", "eV": {"ωB97M-V": 8.64, "PBE0-D3(BJ)": 8.49, "r²SCAN-D4": 8.57, "B2GP-PLYP-D3(BJ)": 8.64}, "agreement": "They agree on its sign, and span 0.15 eV (2% of ωB97M-V's).", "of_which_eV": {"zero-point": -0.15, "spin–orbit": -0.2}}]}], "notes": ["In ωB97M-V the lowest dissociative ionisation here is e⁻ + Ir(O2CH)3 → Ir(O2CH)2 + O2CH⁺ (rearranged) + 2 e⁻, at 10.86 eV. It's the lowest in the other methods too.", "Of the thresholds given, the lowest whose ion keeps its own bonds is e⁻ + Ir(O2CH)3 → Ir(O2CH)2⁺ + O2CH + 2 e⁻, at 12.14 eV.", "In ωB97M-V the lowest dissociative attachment here is e⁻ + Ir(O2CH)3 → Ir(O2CH)2 + O2CH⁻, at -0.08 eV. It's the lowest in the other methods too."]}, "structures": [{"species": "Ir(O2CH)3", "spin": "singlet", "spins_relaxed": ["singlet", "triplet", "quintet"], "starts_relaxed": {"by the learned potential": 46, "by DFT": 3}, "in_ωB97X-D3(BJ)": {"parts": [{"part": "Ir", "count": 1, "Hirshfeld_charge_e": 0.39}, {"part": "O2CH", "count": 3, "distances_Å": {"Ir–O": [2.075, 2.075]}, "Hirshfeld_charge_e": -0.13}], "angles_degrees": {"O–Ir–O": [63, 86, 106, 166]}, "zero_point_energy_eV": 2.05, "atoms_Å": "Ir 0.000 0.000 0.000; O -0.351 0.037 -2.045; C -0.041 -1.188 -2.124; O 0.292 -1.768 -1.047; H -0.060 -1.727 -3.086; O -0.075 1.973 0.638; C 1.080 2.176 0.157; O 1.647 1.194 -0.408; H 1.568 3.162 0.227; O -1.639 -0.946 0.850; C -1.039 -0.990 1.966; O 0.126 -0.493 2.012; H -1.509 -1.440 2.856"}}, {"species": "Ir(O2CH)3⁺", "spin": "doublet", "⟨S²⟩_in_ωB97M-V": 0.75, "spins_relaxed": ["doublet", "quartet"], "starts_relaxed": {"by the learned potential": 36, "by DFT": 3}, "in_ωB97X-D3(BJ)": {"parts": [{"part": "Ir", "count": 1, "Hirshfeld_charge_e": 0.69, "Hirshfeld_spin": 0.83}, {"part": "O2CH", "count": 3, "distances_Å": {"Ir–O": [2.023, 2.023]}, "Hirshfeld_charge_e": 0.1, "Hirshfeld_spin": 0.06}], "angles_degrees": {"O–Ir–O": [64, 84, 106, 168]}, "zero_point_energy_eV": 2.051, "atoms_Å": "Ir 0.000 0.000 0.000; O -0.327 0.055 -1.995; C -0.043 -1.184 -2.101; O 0.266 -1.740 -0.996; H -0.064 -1.725 -3.060; O -0.084 1.916 0.643; C 1.067 2.159 0.149; O 1.602 1.158 -0.433; H 1.552 3.144 0.215; O -1.596 -0.943 0.810; C -1.027 -0.979 1.951; O 0.133 -0.448 1.968; H -1.495 -1.428 2.840"}}, {"species": "Ir(O2CH)3⁻", "spin": "doublet", "⟨S²⟩_in_ωB97M-V": 0.75, "spins_relaxed": ["doublet", "quartet"], "starts_relaxed": {"by the learned potential": 32, "by DFT": 4}, "in_ωB97X-D3(BJ)": {"parts": [{"part": "Ir", "count": 1, "Hirshfeld_charge_e": 0.29, "Hirshfeld_spin": 0.91}, {"part": "O2CH", "count": 1, "distances_Å": {"Ir–O": [2.148, 2.149]}, "Hirshfeld_charge_e": -0.34, "Hirshfeld_spin": 0.01}, {"part": "O2CH", "count": 2, "distances_Å": {"Ir–O": [2.04, 2.846]}, "Hirshfeld_charge_e": -0.48, "Hirshfeld_spin": 0.04}], "angles_degrees": {"O–Ir–O": [51, 52, 61, 85, 93, 94, 107, 126, 135, 168]}, "zero_point_energy_eV": 1.947, "atoms_Å": "Ir 0.000 0.000 0.000; O -0.061 0.018 -2.148; C -0.005 -1.244 -2.149; O 0.055 -1.870 -1.055; H -0.008 -1.799 -3.109; O -0.100 1.941 0.620; C 1.063 2.478 0.533; O 2.090 1.927 0.135; H 1.083 3.547 0.857; O -2.092 -0.815 1.739; C -1.064 -0.761 2.414; O 0.103 -0.432 1.991; H -1.086 -1.016 3.501"}}], "notes_on_the_results": {"doubts": ["The triplet of Ir(O2CH)2⁻ lies too close to its singlet to be sure of its spin."]}, "run_times": ["search over shapes, conformers and spins, with the learned potential OrbMol-v2, 2 runs (9 to 13 atoms): 38 to 59 s each on 4 vCPUs (AMD EPYC).", "ωB97X-D3(BJ) relaxations of a neutral species, with its vibrations, and its single points in four functionals and with spin–orbit coupling, and its ions at that structure, its Hartree–Fock orbitals and its dipole in small fields, in PySCF, 2 runs (9 to 13 atoms): 1,176 to 1,749 s each on 8 vCPUs (AMD EPYC, Intel Xeon).", "search over the ions' shapes, conformers and spins, with the learned potential OrbMol-v2, 3 runs (4 to 13 atoms): 30 to 102 s each on 4 vCPUs (AMD EPYC).", "ωB97X-D3(BJ) relaxations of a cation, with its vibrations, and its single points in four functionals and with spin–orbit coupling, in PySCF, 2 runs (9 to 13 atoms): 1,230 to 1,308 s each on 8 vCPUs (AMD EPYC, Intel Xeon).", "ωB97X-D3(BJ) relaxations of an anion, with its vibrations, and its single points in four functionals and with spin–orbit coupling, in PySCF, 2 runs (9 to 13 atoms): 1,675 to 2,478 s each on 8 vCPUs (AMD EPYC).", "ωB97X-D3(BJ) relaxations of a neutral species, with its vibrations, and its single points in four functionals and with spin–orbit coupling, and its ions at that structure, its Hartree–Fock orbitals and its dipole in small fields, in PySCF (4 atoms): 156 s on 4 vCPUs (AMD EPYC).", "ωB97X-D3(BJ) relaxations of a cation, with its vibrations, and its single points in four functionals and with spin–orbit coupling, in PySCF (4 atoms): 100 s on 4 vCPUs (AMD EPYC).", "ωB97X-D3(BJ) relaxations of an anion, with its vibrations, and its single points in four functionals and with spin–orbit coupling, in PySCF (4 atoms): 104 s on 4 vCPUs (AMD EPYC)."]}